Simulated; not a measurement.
{"series": "Fluorite oxides with 1 Ba on cation sites and 1 anion vacancy, in a cell of 32 formula units, as a (001) film at +2% strain", "what_changes": "the host", "about": "These values are gathered from the members' own records, and the series may have further members that aren't given here. A pair of members is compared in the methods that have both. The methods disagree on it if two put it in opposite orders, each by more than any stated margin, and it's otherwise too close to tell if one is within that margin. Signs are counted likewise. A percentage is null where the mean size is within the margin. Agreement between methods doesn't show that they're right.", "quantities": [{"quantity": "the monoclinic (P2₁/c) phase's energy over that of the polar phase in the film's named orientation, in meV per formula unit", "methods_and_checks": ["DFT, from structures that the learned potential PET-MAD proposed. Each semilocal functional has its own relaxations, and any other method is a single point on those of r²SCAN+rVV10. A film is a bulk cell, strained from its own composition's stress-free polar phase. This phase takes its lowest orientation on that plane in r²SCAN+rVV10, while the polar one that it's set against isn't turned. The other methods mostly keep that orientation, which needn't be their lowest. The nearest checks against measurements follow, for r²SCAN+rVV10. The tetragonal phase's energy over the monoclinic's at 0 K, against the heats of that change in hot HfO2 and ZrO2: 28% too high on 2 values (mark 30%); the change is 98% off. This missed our marks. Whether the dopants with which one lab found a high remanent polarisation (Y, La, Sr, Ba, Nd, Sm and Er) favour polar over monoclinic HfO2, at 6.25%, more than those with a low one (Al, Ga, In, Mg, Co and Ni): 42 of 42 pairs go the right way. This met our marks. The order within either group wasn't tested. Which way HfO2's phases move with more Y, Sr, Ba, Mg or Ce, against experiment: 5 of 6 go the right way. This met our marks. The wrong one is Mg's."], "members": [{"member": "Hf0.5Zr0.5O2", "r²SCAN+rVV10": -47.8, "r²SCAN": -63.8, "PBEsol": -64.2, "LDA": -53.3, "HSE06": -73.4}, {"member": "HfO2", "r²SCAN+rVV10": -53.7, "r²SCAN": -70.9, "PBEsol": -69.7, "LDA": -59.4, "HSE06": -69.9}, {"member": "ZrO2", "r²SCAN+rVV10": -43.3, "r²SCAN": -59.2, "PBEsol": -61.1, "LDA": -49.7, "HSE06": -76.6}], "agreement": {"margin": 2.0, "all methods": {"on_each_member's_sign": {"agree": 3, "disagree": 0}, "on_each_pair's_order": {"agree": 0, "disagree": 3}}, "r²SCAN against r²SCAN+rVV10": {"on_each_member's_sign": {"agree": 3, "disagree": 0}, "on_each_pair's_order": {"agree": 3, "disagree": 0}, "mean_difference": -16.4, "mean_absolute_difference_as_percent_of_the_mean_size": 33.9, "mean_absolute_difference_in_changes_between_members_as_percent_of_their_mean_size": 12.5}, "PBEsol against r²SCAN+rVV10": {"on_each_member's_sign": {"agree": 3, "disagree": 0}, "on_each_pair's_order": {"agree": 3, "disagree": 0}, "mean_difference": -16.7, "mean_absolute_difference_as_percent_of_the_mean_size": 34.7, "mean_absolute_difference_in_changes_between_members_as_percent_of_their_mean_size": 17.3}, "LDA against r²SCAN+rVV10": {"on_each_member's_sign": {"agree": 3, "disagree": 0}, "on_each_pair's_order": {"agree": 3, "disagree": 0}, "mean_difference": -5.87, "mean_absolute_difference_as_percent_of_the_mean_size": 12.2, "mean_absolute_difference_in_changes_between_members_as_percent_of_their_mean_size": 8.7}, "HSE06 against r²SCAN+rVV10": {"on_each_member's_sign": {"agree": 3, "disagree": 0}, "on_each_pair's_order": {"agree": 0, "disagree": 3}, "mean_difference": -25.0, "mean_absolute_difference_as_percent_of_the_mean_size": 51.9, "mean_absolute_difference_in_changes_between_members_as_percent_of_their_mean_size": 164.4}}}, {"quantity": "the tetragonal (P4₂/nmc) phase's energy over that of the polar phase in the film's named orientation, in meV per formula unit", "methods_and_checks": ["DFT, from structures that the learned potential PET-MAD proposed. Each semilocal functional has its own relaxations, and any other method is a single point on those of r²SCAN+rVV10. A film is a bulk cell, strained from its own composition's stress-free polar phase. This phase takes its lowest orientation on that plane in r²SCAN+rVV10, while the polar one that it's set against isn't turned. The other methods mostly keep that orientation, which needn't be their lowest. The nearest checks against measurements follow, for r²SCAN+rVV10. The tetragonal phase's energy over the monoclinic's at 0 K, against the heats of that change in hot HfO2 and ZrO2: 28% too high on 2 values (mark 30%); the change is 98% off. This missed our marks. Whether the dopants with which one lab found a high remanent polarisation (Y, La, Sr, Ba, Nd, Sm and Er) favour polar over monoclinic HfO2, at 6.25%, more than those with a low one (Al, Ga, In, Mg, Co and Ni): 42 of 42 pairs go the right way. This met our marks. The order within either group wasn't tested. Which way HfO2's phases move with more Y, Sr, Ba, Mg or Ce, against experiment: 5 of 6 go the right way. This met our marks. The wrong one is Mg's."], "members": [{"member": "Hf0.5Zr0.5O2", "note": "Its own record lists a doubt. The cell that is listed as tetragonal is so only on average. It has distorted with the cell's own period, and only 29% of the Hf and Zr that could have eight bonds keep them. An undistorted tetragonal phase would lie higher.", "r²SCAN+rVV10": 57.8, "r²SCAN": 51.3, "PBEsol": 50.1, "LDA": 55.6, "HSE06": 47.4}, {"member": "HfO2", "note": "Its own record lists a doubt. The cell that is listed as tetragonal is so only on average. It has distorted with the cell's own period, and only 18% of the Hf and Zr that could have eight bonds keep them. An undistorted tetragonal phase would lie higher. In r²SCAN, the tetragonal phase distorted past our own limits for counting it as that phase.", "r²SCAN+rVV10": 76.2, "PBEsol": 68.8, "LDA": 74.6, "HSE06": 69.7}, {"member": "ZrO2", "note": "No value, as the tetragonal phase distorted past our own limits for counting it as that phase."}], "agreement": {"margin": 2.0, "all methods": {"on_each_member's_sign": {"agree": 2, "disagree": 0}, "on_each_pair's_order": {"agree": 1, "disagree": 0}}, "PBEsol against r²SCAN+rVV10": {"on_each_member's_sign": {"agree": 2, "disagree": 0}, "on_each_pair's_order": {"agree": 1, "disagree": 0}, "mean_difference": -7.55, "mean_absolute_difference_as_percent_of_the_mean_size": 11.3, "mean_absolute_difference_in_changes_between_members_as_percent_of_their_mean_size": 1.6}, "LDA against r²SCAN+rVV10": {"on_each_member's_sign": {"agree": 2, "disagree": 0}, "on_each_pair's_order": {"agree": 1, "disagree": 0}, "mean_difference": -1.9, "mean_absolute_difference_as_percent_of_the_mean_size": 2.8, "mean_absolute_difference_in_changes_between_members_as_percent_of_their_mean_size": 3.3}, "HSE06 against r²SCAN+rVV10": {"on_each_member's_sign": {"agree": 2, "disagree": 0}, "on_each_pair's_order": {"agree": 1, "disagree": 0}, "mean_difference": -8.45, "mean_absolute_difference_as_percent_of_the_mean_size": 12.6, "mean_absolute_difference_in_changes_between_members_as_percent_of_their_mean_size": 21.2}}}, {"quantity": "the best-oriented polar phase's energy over that of the polar phase in the film's named orientation, in meV per formula unit", "methods_and_checks": ["DFT, from structures that the learned potential PET-MAD proposed. Each semilocal functional has its own relaxations, and any other method is a single point on those of r²SCAN+rVV10. A film is a bulk cell, strained from its own composition's stress-free polar phase. This phase takes its lowest orientation on that plane in r²SCAN+rVV10, while the polar one that it's set against isn't turned. The other methods mostly keep that orientation, which needn't be their lowest. The nearest checks against measurements follow, for r²SCAN+rVV10. The tetragonal phase's energy over the monoclinic's at 0 K, against the heats of that change in hot HfO2 and ZrO2: 28% too high on 2 values (mark 30%); the change is 98% off. This missed our marks. Whether the dopants with which one lab found a high remanent polarisation (Y, La, Sr, Ba, Nd, Sm and Er) favour polar over monoclinic HfO2, at 6.25%, more than those with a low one (Al, Ga, In, Mg, Co and Ni): 42 of 42 pairs go the right way. This met our marks. The order within either group wasn't tested. Which way HfO2's phases move with more Y, Sr, Ba, Mg or Ce, against experiment: 5 of 6 go the right way. This met our marks. The wrong one is Mg's."], "members": [{"member": "Hf0.5Zr0.5O2", "r²SCAN+rVV10": -16.1, "r²SCAN": -15.5, "PBEsol": -14.7, "LDA": -14.9, "HSE06": -14.0}, {"member": "HfO2", "r²SCAN+rVV10": -16.8, "r²SCAN": -16.4, "PBEsol": -15.4, "LDA": -15.8, "HSE06": -11.7}, {"member": "ZrO2", "r²SCAN+rVV10": -15.2, "r²SCAN": -14.7, "PBEsol": -14.1, "LDA": -14.3, "HSE06": -15.1}], "agreement": {"margin": 2.0, "all methods": {"on_each_member's_sign": {"agree": 3, "disagree": 0}, "on_each_pair's_order": {"agree": 0, "disagree": 0, "too_close_to_tell": 3}}, "r²SCAN against r²SCAN+rVV10": {"on_each_member's_sign": {"agree": 3, "disagree": 0}, "on_each_pair's_order": {"agree": 0, "disagree": 0, "too_close_to_tell": 3}, "mean_difference": 0.5, "mean_absolute_difference_as_percent_of_the_mean_size": 3.1, "mean_absolute_difference_in_changes_between_members_as_percent_of_their_mean_size": null}, "PBEsol against r²SCAN+rVV10": {"on_each_member's_sign": {"agree": 3, "disagree": 0}, "on_each_pair's_order": {"agree": 0, "disagree": 0, "too_close_to_tell": 3}, "mean_difference": 1.3, "mean_absolute_difference_as_percent_of_the_mean_size": 8.1, "mean_absolute_difference_in_changes_between_members_as_percent_of_their_mean_size": null}, "LDA against r²SCAN+rVV10": {"on_each_member's_sign": {"agree": 3, "disagree": 0}, "on_each_pair's_order": {"agree": 0, "disagree": 0, "too_close_to_tell": 3}, "mean_difference": 1.03, "mean_absolute_difference_as_percent_of_the_mean_size": 6.4, "mean_absolute_difference_in_changes_between_members_as_percent_of_their_mean_size": null}, "HSE06 against r²SCAN+rVV10": {"on_each_member's_sign": {"agree": 3, "disagree": 0}, "on_each_pair's_order": {"agree": 0, "disagree": 0, "too_close_to_tell": 3}, "mean_difference": 2.43, "mean_absolute_difference_as_percent_of_the_mean_size": 15.2, "mean_absolute_difference_in_changes_between_members_as_percent_of_their_mean_size": null}}}, {"quantity": "the polar phase's gap, in eV", "methods_and_checks": ["DFT, from structures that the learned potential PET-MAD proposed. Each semilocal functional has its own relaxations, and any other method is a single point on those of r²SCAN+rVV10. A film is a bulk cell, strained from its own composition's stress-free polar phase. The gap counts a defect's level. The nearest checks against measurements follow. The HSE06 gap, against a film of Hf0.5Zr0.5O2: 6% too high on 1 value (mark 10%). This met our marks."], "members": [{"member": "Hf0.5Zr0.5O2", "r²SCAN+rVV10": 4.11, "r²SCAN": 4.16, "PBEsol": 3.62, "LDA": 3.58, "HSE06": 5.19}, {"member": "HfO2", "r²SCAN+rVV10": 4.28, "r²SCAN": 4.34, "PBEsol": 3.75, "LDA": 3.7, "HSE06": 5.36}, {"member": "ZrO2", "r²SCAN+rVV10": 4.07, "r²SCAN": 4.12, "PBEsol": 3.58, "LDA": 3.54, "HSE06": 5.14}], "agreement": {"margin": 0.03, "all methods": {"on_each_member's_sign": {"agree": 3, "disagree": 0}, "on_each_pair's_order": {"agree": 3, "disagree": 0}}, "r²SCAN against r²SCAN+rVV10": {"on_each_member's_sign": {"agree": 3, "disagree": 0}, "on_each_pair's_order": {"agree": 3, "disagree": 0}, "mean_difference": 0.0533, "mean_absolute_difference_as_percent_of_the_mean_size": 1.3, "mean_absolute_difference_in_changes_between_members_as_percent_of_their_mean_size": 4.8}, "PBEsol against r²SCAN+rVV10": {"on_each_member's_sign": {"agree": 3, "disagree": 0}, "on_each_pair's_order": {"agree": 3, "disagree": 0}, "mean_difference": -0.503, "mean_absolute_difference_as_percent_of_the_mean_size": 12.1, "mean_absolute_difference_in_changes_between_members_as_percent_of_their_mean_size": 19.0}, "LDA against r²SCAN+rVV10": {"on_each_member's_sign": {"agree": 3, "disagree": 0}, "on_each_pair's_order": {"agree": 3, "disagree": 0}, "mean_difference": -0.547, "mean_absolute_difference_as_percent_of_the_mean_size": 13.2, "mean_absolute_difference_in_changes_between_members_as_percent_of_their_mean_size": 23.8}, "HSE06 against r²SCAN+rVV10": {"on_each_member's_sign": {"agree": 3, "disagree": 0}, "on_each_pair's_order": {"agree": 3, "disagree": 0}, "mean_difference": 1.08, "mean_absolute_difference_as_percent_of_the_mean_size": 25.9, "mean_absolute_difference_in_changes_between_members_as_percent_of_their_mean_size": 4.8}}}, {"quantity": "the barrier to uniform reversal by the tetragonal structure, in meV per formula unit", "methods_and_checks": ["DFT, from structures that the learned potential PET-MAD proposed. Each semilocal functional has its own relaxations, and any other method is a single point on those of r²SCAN+rVV10. A film is a bulk cell, strained from its own composition's stress-free polar phase. A barrier is its top over the starting state, so it leaves out the larger climb from any lower structure on the way. Barriers have no measured values. The nearest checks against measurements follow, for r²SCAN+rVV10. The steepest slope of a uniform reversal's energy against its polarisation, on the route where it's least, against the coercive fields along c of (111) HfO2 films with Ce, Y or Zr: 7.7 times as large on 5 values (mark 50%). This missed our marks. Films switch by nuclei and moving walls."], "members": [{"member": "Hf0.5Zr0.5O2", "note": "Its own record lists a doubt. In r²SCAN, the reversed state of the route by the tetragonal structure relaxed to a structure nearer to the monoclinic phase.", "r²SCAN+rVV10": 51.4, "PBEsol": 46.0, "LDA": 54.2, "HSE06": 40.9}, {"member": "HfO2", "note": "Its own record lists a doubt. In LDA the band by the tetragonal structure settled on another way than in r²SCAN+rVV10, so its top (67.9 meV per formula unit) isn't counted as this route's barrier.", "r²SCAN+rVV10": 66.8, "r²SCAN": 54.2, "PBEsol": 60.6, "HSE06": 59.0}, {"member": "ZrO2", "note": "Its own record lists a doubt. In r²SCAN, the reversed state of the route by the tetragonal structure relaxed to a structure nearer to the tetragonal phase. The structure found as the top of the route by the tetragonal structure lies no higher than an end of its path in HSE06 (28.1 meV per formula unit), so it's no top there, and isn't given as a barrier.", "r²SCAN+rVV10": 38.7, "PBEsol": 36.4, "LDA": 42.5}], "agreement": {"margin": 2.0, "all methods": {"on_each_member's_sign": {"agree": 3, "disagree": 0}, "on_each_pair's_order": {"agree": 3, "disagree": 0}}, "PBEsol against r²SCAN+rVV10": {"on_each_member's_sign": {"agree": 3, "disagree": 0}, "on_each_pair's_order": {"agree": 3, "disagree": 0}, "mean_difference": -4.63, "mean_absolute_difference_as_percent_of_the_mean_size": 8.9, "mean_absolute_difference_in_changes_between_members_as_percent_of_their_mean_size": 13.9}, "LDA against r²SCAN+rVV10": {"on_each_member's_sign": {"agree": 2, "disagree": 0}, "on_each_pair's_order": {"agree": 1, "disagree": 0}, "mean_difference": 3.3, "mean_absolute_difference_as_percent_of_the_mean_size": 7.3, "mean_absolute_difference_in_changes_between_members_as_percent_of_their_mean_size": 7.9}, "HSE06 against r²SCAN+rVV10": {"on_each_member's_sign": {"agree": 2, "disagree": 0}, "on_each_pair's_order": {"agree": 1, "disagree": 0}, "mean_difference": -9.15, "mean_absolute_difference_as_percent_of_the_mean_size": 15.5, "mean_absolute_difference_in_changes_between_members_as_percent_of_their_mean_size": 17.5}}}, {"quantity": "the barrier to uniform reversal across the cation planes, in meV per formula unit", "methods_and_checks": ["DFT, from structures that the learned potential PET-MAD proposed. Each semilocal functional has its own relaxations, and any other method is a single point on those of r²SCAN+rVV10. A film is a bulk cell, strained from its own composition's stress-free polar phase. A barrier is its top over the starting state, so it leaves out the larger climb from any lower structure on the way. Barriers have no measured values. The nearest checks against measurements follow, for r²SCAN+rVV10. The steepest slope of a uniform reversal's energy against its polarisation, on the route where it's least, against the coercive fields along c of (111) HfO2 films with Ce, Y or Zr: 7.7 times as large on 5 values (mark 50%). This missed our marks. Films switch by nuclei and moving walls."], "members": [{"member": "Hf0.5Zr0.5O2", "r²SCAN+rVV10": 150.2, "r²SCAN": 168.4, "PBEsol": 151.1, "LDA": 140.2, "HSE06": 186.0}, {"member": "HfO2", "r²SCAN+rVV10": 164.4, "r²SCAN": 182.7, "PBEsol": 164.1, "LDA": 153.9, "HSE06": 197.9}, {"member": "ZrO2", "r²SCAN+rVV10": 135.0, "r²SCAN": 152.8, "PBEsol": 137.4, "LDA": 125.8, "HSE06": 174.2}], "agreement": {"margin": 2.0, "all methods": {"on_each_member's_sign": {"agree": 3, "disagree": 0}, "on_each_pair's_order": {"agree": 3, "disagree": 0}}, "r²SCAN against r²SCAN+rVV10": {"on_each_member's_sign": {"agree": 3, "disagree": 0}, "on_each_pair's_order": {"agree": 3, "disagree": 0}, "mean_difference": 18.1, "mean_absolute_difference_as_percent_of_the_mean_size": 12.1, "mean_absolute_difference_in_changes_between_members_as_percent_of_their_mean_size": 1.7}, "PBEsol against r²SCAN+rVV10": {"on_each_member's_sign": {"agree": 3, "disagree": 0}, "on_each_pair's_order": {"agree": 3, "disagree": 0}, "mean_difference": 1.0, "mean_absolute_difference_as_percent_of_the_mean_size": 0.8, "mean_absolute_difference_in_changes_between_members_as_percent_of_their_mean_size": 9.2}, "LDA against r²SCAN+rVV10": {"on_each_member's_sign": {"agree": 3, "disagree": 0}, "on_each_pair's_order": {"agree": 3, "disagree": 0}, "mean_difference": -9.9, "mean_absolute_difference_as_percent_of_the_mean_size": 6.6, "mean_absolute_difference_in_changes_between_members_as_percent_of_their_mean_size": 4.4}, "HSE06 against r²SCAN+rVV10": {"on_each_member's_sign": {"agree": 3, "disagree": 0}, "on_each_pair's_order": {"agree": 3, "disagree": 0}, "mean_difference": 36.2, "mean_absolute_difference_as_percent_of_the_mean_size": 24.1, "mean_absolute_difference_in_changes_between_members_as_percent_of_their_mean_size": 19.4}}}, {"quantity": "the barrier on the lowest free path found, in meV per formula unit", "methods_and_checks": ["DFT, from structures that the learned potential PET-MAD proposed. Each semilocal functional has its own relaxations, and any other method is a single point on those of r²SCAN+rVV10. A film is a bulk cell, strained from its own composition's stress-free polar phase. A barrier is its top over the starting state, so it leaves out the larger climb from any lower structure on the way. On a free path the rows of atoms needn't reverse in step, so its barrier depends on the cell's size. The main method is r²SCAN+rVV10. The other methods have only the saddle that is highest in the main one. Barriers have no measured values. The nearest checks against measurements follow, for r²SCAN+rVV10. The steepest slope of a uniform reversal's energy against its polarisation, on the route where it's least, against the coercive fields along c of (111) HfO2 films with Ce, Y or Zr: 7.7 times as large on 5 values (mark 50%). This missed our marks. Films switch by nuclei and moving walls."], "members": [{"member": "Hf0.5Zr0.5O2", "note": "Its rows are in step at its top. Its own record lists a doubt. In PET-MAD the free path passes through a structure 45 meV per formula unit below both polar states. The barrier that is given counts from the start, and the climb out of that structure is larger. The structure found as the free path's top lies no higher than an end of its path in HSE06 (12.6 meV per formula unit), so it's no top there, and isn't given as a barrier.", "r²SCAN+rVV10": 21.1, "r²SCAN": 15.4, "PBEsol": 17.8, "LDA": 25.5}, {"member": "HfO2", "note": "Its rows are in step at its top. Its own record lists a doubt. In PET-MAD the free path passes through a structure 52 meV per formula unit below both polar states. The barrier that is given counts from the start, and the climb out of that structure is larger.", "r²SCAN+rVV10": 23.4, "r²SCAN": 17.1, "PBEsol": 19.7, "LDA": 27.7, "HSE06": 17.1}, {"member": "ZrO2", "note": "Its rows are in step at its top. Its own record lists a doubt. In PET-MAD the free path passes through a structure 35 meV per formula unit below both polar states. The barrier that is given counts from the start, and the climb out of that structure is larger. The structure found as the free path's top lies no higher than an end of its path in HSE06 (12.4 meV per formula unit), so it's no top there, and isn't given as a barrier.", "r²SCAN+rVV10": 22.6, "r²SCAN": 17.1, "PBEsol": 19.3, "LDA": 26.5}], "agreement": {"margin": 2.0, "all methods": {"on_each_member's_sign": {"agree": 3, "disagree": 0}, "on_each_pair's_order": {"agree": 0, "disagree": 0, "too_close_to_tell": 3}}, "r²SCAN against r²SCAN+rVV10": {"on_each_member's_sign": {"agree": 3, "disagree": 0}, "on_each_pair's_order": {"agree": 0, "disagree": 0, "too_close_to_tell": 3}, "mean_difference": -5.83, "mean_absolute_difference_as_percent_of_the_mean_size": 26.1, "mean_absolute_difference_in_changes_between_members_as_percent_of_their_mean_size": null}, "PBEsol against r²SCAN+rVV10": {"on_each_member's_sign": {"agree": 3, "disagree": 0}, "on_each_pair's_order": {"agree": 0, "disagree": 0, "too_close_to_tell": 3}, "mean_difference": -3.43, "mean_absolute_difference_as_percent_of_the_mean_size": 15.4, "mean_absolute_difference_in_changes_between_members_as_percent_of_their_mean_size": null}, "LDA against r²SCAN+rVV10": {"on_each_member's_sign": {"agree": 3, "disagree": 0}, "on_each_pair's_order": {"agree": 1, "disagree": 0, "too_close_to_tell": 2}, "mean_difference": 4.2, "mean_absolute_difference_as_percent_of_the_mean_size": 18.8, "mean_absolute_difference_in_changes_between_members_as_percent_of_their_mean_size": null}}}, {"quantity": "the polarisation that reverses by the tetragonal structure, in μC/cm²", "methods_and_checks": ["DFT, from structures that the learned potential PET-MAD proposed. Each semilocal functional has its own relaxations, and any other method is a single point on those of r²SCAN+rVV10. A film is a bulk cell, strained from its own composition's stress-free polar phase. The nearest checks against measurements follow, for r²SCAN+rVV10. The polarisation by the tetragonal route, against spontaneous ones inferred from Y-doped HfO2 films: 12% off on 3 values (mark 20%). This met our marks. That polarisation, against √3 times the remanent one of (111) HfO2 films with Ce, Y or Zr: 2.1 times as large on 5 values (mark 20%); the changes are 46% off; 2 of 2 go the right way. This missed our marks. A remanent value counts only the part of a film that is polar and switches."], "members": [{"member": "Hf0.5Zr0.5O2", "note": "Its own record lists a doubt. In r²SCAN, the reversed state of the route by the tetragonal structure relaxed to a structure nearer to the monoclinic phase.", "r²SCAN+rVV10": 40.2, "PBEsol": 41.5, "LDA": 45.1}, {"member": "HfO2", "r²SCAN+rVV10": 41.3, "r²SCAN": 37.9, "PBEsol": 41.9, "LDA": 45.7}, {"member": "ZrO2", "note": "Its own record lists a doubt. In r²SCAN, the reversed state of the route by the tetragonal structure relaxed to a structure nearer to the tetragonal phase.", "r²SCAN+rVV10": 39.0, "PBEsol": 41.0, "LDA": 44.5}], "agreement": {"margin": 0.3, "all methods": {"on_each_member's_sign": {"agree": 3, "disagree": 0}, "on_each_pair's_order": {"agree": 3, "disagree": 0}}, "PBEsol against r²SCAN+rVV10": {"on_each_member's_sign": {"agree": 3, "disagree": 0}, "on_each_pair's_order": {"agree": 3, "disagree": 0}, "mean_difference": 1.3, "mean_absolute_difference_as_percent_of_the_mean_size": 3.2, "mean_absolute_difference_in_changes_between_members_as_percent_of_their_mean_size": 60.9}, "LDA against r²SCAN+rVV10": {"on_each_member's_sign": {"agree": 3, "disagree": 0}, "on_each_pair's_order": {"agree": 3, "disagree": 0}, "mean_difference": 4.93, "mean_absolute_difference_as_percent_of_the_mean_size": 12.3, "mean_absolute_difference_in_changes_between_members_as_percent_of_their_mean_size": 47.8}}}, {"quantity": "the polarisation that reverses across the cation planes, in μC/cm²", "methods_and_checks": ["DFT, from structures that the learned potential PET-MAD proposed. Each semilocal functional has its own relaxations, and any other method is a single point on those of r²SCAN+rVV10. A film is a bulk cell, strained from its own composition's stress-free polar phase. The nearest checks against measurements follow, for r²SCAN+rVV10. The polarisation by the tetragonal route, against spontaneous ones inferred from Y-doped HfO2 films: 12% off on 3 values (mark 20%). This met our marks. That polarisation, against √3 times the remanent one of (111) HfO2 films with Ce, Y or Zr: 2.1 times as large on 5 values (mark 20%); the changes are 46% off; 2 of 2 go the right way. This missed our marks. A remanent value counts only the part of a film that is polar and switches."], "members": [{"member": "Hf0.5Zr0.5O2", "r²SCAN+rVV10": 67.7, "r²SCAN": 70.1, "PBEsol": 67.4, "LDA": 65.5}, {"member": "HfO2", "r²SCAN+rVV10": 68.5, "r²SCAN": 71.0, "PBEsol": 68.2, "LDA": 66.2}, {"member": "ZrO2", "r²SCAN+rVV10": 67.4, "r²SCAN": 69.9, "PBEsol": 67.1, "LDA": 65.2}], "agreement": {"margin": 0.3, "all methods": {"on_each_member's_sign": {"agree": 3, "disagree": 0}, "on_each_pair's_order": {"agree": 2, "disagree": 0, "too_close_to_tell": 1}}, "r²SCAN against r²SCAN+rVV10": {"on_each_member's_sign": {"agree": 3, "disagree": 0}, "on_each_pair's_order": {"agree": 2, "disagree": 0, "too_close_to_tell": 1}, "mean_difference": 2.47, "mean_absolute_difference_as_percent_of_the_mean_size": 3.6, "mean_absolute_difference_in_changes_between_members_as_percent_of_their_mean_size": 9.1}, "PBEsol against r²SCAN+rVV10": {"on_each_member's_sign": {"agree": 3, "disagree": 0}, "on_each_pair's_order": {"agree": 2, "disagree": 0, "too_close_to_tell": 1}, "mean_difference": -0.3, "mean_absolute_difference_as_percent_of_the_mean_size": 0.4, "mean_absolute_difference_in_changes_between_members_as_percent_of_their_mean_size": 0.0}, "LDA against r²SCAN+rVV10": {"on_each_member's_sign": {"agree": 3, "disagree": 0}, "on_each_pair's_order": {"agree": 2, "disagree": 0, "too_close_to_tell": 1}, "mean_difference": -2.23, "mean_absolute_difference_as_percent_of_the_mean_size": 3.3, "mean_absolute_difference_in_changes_between_members_as_percent_of_their_mean_size": 9.1}}}]}